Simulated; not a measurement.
{"formula": "NaFeZr2F11", "space_group": "C2/m", "property": "Bader charges", "method": {"name": "r²SCAN+U (U = 2.5 eV on Fe), with Bader's analysis of the density", "program": "our DFT code", "known_error": "In our tests on over 100 crystals, our DFT code's and VASP's mean charges of an element differed by 0.01 e in the median, and by about 0.3 e at most, in perchlorates, where our DFT code's match a calculation with all the electrons."}, "notes": ["A Bader charge is not an oxidation state: in a salt it's usually smaller, and in an alloy it also counts how the atoms share the space.", "Our own script averages the atoms' charges, and gives any maximum of the density on a bond between two like atoms of a non-metal or metalloid to those atoms.", "The remaining notes are on the crystal's structure and ground state.", "In our tests on five chlorides and bromides, the gap in r²SCAN with a U was up to 1.5 eV too narrow. We have tested no fluoride, whose gap may be several eV too narrow.", "r²SCAN+U can choose the wrong magnetic order, or give one to a crystal that really has none."], "caution": "The crystal's structure or ground state is in some doubt; see the notes after the results.", "values": {"mean_charges_e": {"Na": 0.92, "Fe": 1.65, "Zr": 2.9, "F": -0.76}, "mean_basin_volumes_Å3": {"Na": 8.4, "Fe": 9.8, "Zr": 9.5, "F": 15.9}}, "structure": {"cell": {"a": 9.152, "b": 6.764, "c": 7.823, "beta": 116.49}, "sites": [["Na", "2a", 0, 0, 0], ["Fe", "2c", 0, 0, 0.5], ["Zr", "4i", 0.4948, 0, 0.7654], ["F", "2d", 0, 0.5, 0.5], ["F", "4g", 0, 0.3294, 0], ["F", "4i", 0.2457, 0, 0.6514], ["F", "4i", 0.267, 0, 0.1068], ["F", "8j", 0.0188, 0.2078, 0.3094]], "relaxed_in": "r²SCAN+U (U = 2.5 eV on Fe)", "starting_structure": "a measured one from the Crystallography Open Database"}, "ground_state": {"method": "r²SCAN+U", "program": "our DFT code", "energy_above_hull_meV_per_atom": 3, "magnetic_order": "antiferromagnetic", "kind_of_order_is_decided_in_this_method": false}, "notes_on_the_results": {"notes": ["The remaining notes are on the crystal's structure and ground state.", "The magnetic order is undecided, since the lowest states are too close to rank with confidence.", "The gap depends on the order: in r²SCAN+U and on the same k-points, another state, with a net moment of 4.0 μB per formula unit, has a gap that is 0.05 eV narrower."]}, "run_times": {"this_property": ["Our DFT code, r²SCAN+U single point with Bader charges (30 atoms, 96 k-points, spin-polarised): 85 s on 16 vCPUs (AMD EPYC)."]}}